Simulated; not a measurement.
{"formula": "Ba6Ge25", "space_group": "P4_132", "property": "sound speeds, the Debye temperature, and rough estimates of the thermal conductivity", "method": {"name": "Christoffel's equation for sound, starting from the crystal as relaxed in AM05", "program": "VASP 6.6.1", "in_general": "The elastic constants, from strained cells in the ground state's own method, give the speeds and the Debye temperature. Cahill's model gives the conductivity of a glass, and Slack's formula a rough one for the crystal, with no scattering calculated and the anharmonicity guessed from Poisson's ratio. In our test on 51 measured crystals, with r²SCAN's elastic constants, Slack's was typically off by a factor of 2.6, either way. The ground state's own program gives the stresses. Our own scripts fit the elastic constants to them, and apply the published formulas."}, "structure": {"cell": {"a": 14.531}, "sites": [["Ba", "4a", 0.375, 0.375, 0.375], ["Ba", "8c", 0.0581, 0.0581, 0.0581], ["Ba", "12d", 0.125, 0.1888, 0.4388], ["Ge", "8c", 0.2187, 0.2187, 0.2187], ["Ge", "8c", 0.8255, 0.8255, 0.8255], ["Ge", "12d", 0.125, 0.8296, 0.0796], ["Ge", "24e", -0.0016, 0.2959, 0.0423], ["Ge", "24e", 0.0107, 0.3749, 0.3163], ["Ge", "24e", 0.0847, 0.5839, 0.6481]], "relaxed_in": "AM05", "starting_structure": "a measured one from the Crystallography Open Database"}, "values": {"longitudinal_sound_speed_of_a_polycrystal_in_km/s": null, "shear_sound_speed_of_a_polycrystal_in_km/s": null, "Debye_mean_of_the_sound_speeds_in_km/s": null, "highest_sound_speed_in_any_direction_in_km/s": null, "lowest_sound_speed_in_any_direction_in_km/s": null, "acoustic_impedance_of_a_polycrystal_in_MRayl": null, "Debye_temperature_from_the_elastic_constants_in_K": null, "least_lattice_thermal_conductivity_at_300_K_by_Cahill's_model_in_W/(m_K)": null, "lattice_thermal_conductivity_at_300_K_by_Slack's_formula_in_W/(m_K)": null}, "notes_on_the_results": {"notes": ["Sound, from the elastic constants by VASP's AM05: not settled, since a strained cell's calculation failed."]}, "run_times": {"this_calculation": ["The learned potential PET-OMat, finite-difference Hessian to precondition DFT's relaxation (124 atoms): 69 s on 4 vCPUs (AMD EPYC).", "VASP, AM05 relaxation in a fixed cell for the elastic constants, unfinished (124 atoms, 4×4×4 k-mesh): 5.0 h on 32 vCPUs (AMD EPYC).", "Together these used 160 vCPU-hours."]}}